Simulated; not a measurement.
{"formula": "MnScCl6", "space_group": "C2", "property": "electric field gradients and quadrupole couplings", "method": {"name": "r²SCAN+U+rVV10 (U = 1.7 eV on Mn)", "program": "dft", "known_error": "In our tests on 74 crystals, none a known magnet or with a U, 83 quadrupole couplings lay typically 10% from the measured ones, but small ones can be far off, and in four salts with nearly degenerate d orbitals Fe's Mössbauer splittings were mostly 1.6 to 3 times too large."}, "notes": ["The gradients are for atoms at rest. Vzz is the tensor's principal value of largest size. A coupling is the size of eQVzz/h, for the isotope's tabulated quadrupole moment Q (Stone, IAEA, INDC(NDS)-0833, 2021). A site's number counts its element's sites in the structure's order.", "The gradients are those of the magnetic state, whose order, uneven filling of the orbitals or slight distortion can give a site a gradient or an asymmetry that the structure's symmetry forbids. Where it makes a site's atoms differ, the largest is given. An NQR line leaves out the hyperfine field of that order, which would split it.", "The remaining notes are on the crystal's structure and ground state.", "In our tests on five chlorides and bromides, the gap in r²SCAN with a U was up to 1.5 eV too narrow.", "r²SCAN+U+rVV10 can choose the wrong magnetic order, or give one to a crystal that really has none."], "caution": "Some of these results are doubtful; see the notes after them.", "structure": {"cell": {"a": 6.109, "b": 10.946, "c": 6.1, "beta": 107.06}, "sites": [["Mn", "2a", 0, 0, 0], ["Sc", "2a", 0, 0.6742, 0], ["Cl", "4c", 0.225, 0.8346, 0.2424], ["Cl", "4c", 0.2385, 0.006, 0.773], ["Cl", "4c", 0.2518, 0.651, 0.7536]], "relaxed_in": "r²SCAN+U+rVV10 (U = 1.7 eV on Mn)", "starting_structure": "a calculated one from the Open Quantum Materials Database"}, "values": {"sites": {"Mn": {"Vzz_1e21_V_per_m2": 5.45, "asymmetry": 0.04, "isotope": "55Mn", "quadrupole_coupling_size_MHz": 43.5, "highest_NQR_line_MHz": 13.0}, "Sc": {"Vzz_1e21_V_per_m2": -1.23, "asymmetry": 0.57, "isotope": "45Sc", "quadrupole_coupling_size_MHz": 6.54, "highest_NQR_line_MHz": 1.35}, "Cl1": {"Vzz_1e21_V_per_m2": -7.63, "asymmetry": 0.7, "Vzz_axis": "at 89° to its shortest bond (to Sc)", "isotope": "35Cl", "quadrupole_coupling_size_MHz": 15.1, "highest_NQR_line_MHz": 8.12}, "Cl2": {"Vzz_1e21_V_per_m2": 15.0, "asymmetry": 0.61, "Vzz_axis": "towards a neighbouring Mn", "isotope": "35Cl", "quadrupole_coupling_size_MHz": 29.6, "highest_NQR_line_MHz": 15.7}, "Cl3": {"Vzz_1e21_V_per_m2": 7.75, "asymmetry": 0.98, "isotope": "35Cl", "quadrupole_coupling_size_MHz": 15.3, "highest_NQR_line_MHz": 8.79}}}, "ground_state": {"method": "r²SCAN+U+rVV10", "program": "dft", "energy_above_hull_meV_per_atom": 19, "magnetic_order": "ferromagnetic", "kind_of_order_is_decided_in_this_method": false}, "notes_on_the_results": {"notes": ["By Löwdin's projections, Cl1's p orbital along the axis of Vzz holds 1.90 electrons, and the two across it 1.79 each on average; Cl2's p orbital along the axis of Vzz holds 1.64 electrons, and the two across it 1.88 each on average; Cl3's p orbital along the axis of Vzz holds 1.75 electrons, and the two across it 1.86 each on average. These counts move charge from anions to cations, so they compare only between sites with like neighbours, and to about 0.03 electron. In our tests such counts followed large changes of a gradient, but not always those of about 10%.", "Where the asymmetry is near 1, Vzz's sign and axis say little.", "The remaining notes are on the crystal's structure and ground state.", "The magnetic order is undecided, since the lowest states are too close to rank with confidence.", "The gap depends on the order: in r²SCAN+U+rVV10 and on the same k-points, another state, with opposed spins and no net moment, has a gap that is 0.13 eV wider.", "The electrons with a U may settle in several states, and this is the lowest that a search found in this cell."]}, "run_times": {"this_property": ["r²SCAN+U+rVV10 single point with electric field gradients (8 atoms, 192 k-points, spin-polarised): 23 s on 16 vCPUs (AMD EPYC).", "r²SCAN+U+rVV10 single point (8 atoms, 192 k-points, spin-polarised): 35 s on 16 vCPUs (Intel Xeon).", "Together these used 15 vCPU-minutes."]}}